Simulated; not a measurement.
{"property": "hyperfine couplings of a paramagnetic defect, as ESR and ENDOR would see them", "host": "SiGe, ordered as zinc blende (the real alloy is random)", "formula": "SiGe", "defect": "vanadium (V, which isn't a vacancy) on a site of Si", "symbol": "V_Si", "charge": -1, "spin_S": "1", "method": "Every coupling is calculated by DFT, and not measured, in the plane-wave PAW program VASP 6.6.1 (a patched build), with the tensors as in Szász, Hornos, Marsman and Gali (Phys. Rev. B 88, 075202). Each is under its method's name: the screened hybrid HSE06; DD-PBE0, an unscreened hybrid with a share of 1/ε∞ = 0.081 of exact exchange (with ε∞ from HSE06 in our DFT code); the meta-GGA r²SCAN; or the GGA PBEsol. With less exact exchange a trapped carrier tends to spread further. The cell has 216 sites, on r²SCAN's lattice from our DFT code, with the Γ point alone, a cutoff of 400 eV and the PAW files Ge_GW, Si_GW and V_pv. The starting structure and the spin came from an earlier search over sites, shapes and spins, in r²SCAN and HSE06 in our DFT code. HSE06 relaxed it at that spin, aiming at forces under 0.05 eV/Å. Each method was then made self-consistent at that one structure and spin, from HSE06's orbitals. To show the one k-point's error, which is probably smaller in the hybrids, PBEsol was also run on a 2×2×2 Monkhorst–Pack mesh. The contact term includes VASP's perturbative term for the core's polarisation at V, which VASP finds with a GGA's potential in every method. It leaves out the frozen core's polarisation at Ge and Si. No quadrupole coupling is given for Ge, as the field gradient there depends too much on the PAW file or on spin–orbit coupling. No zero-field splitting is given, since this method can't give one for spins on heavier atoms or on separate anions. The calculation is scalar-relativistic, with no spin–orbit coupling, and so has no g shift and no orbital term. It has no vibrations either. Nuclear spins, moments and abundances are from EasySpin's table, after Stone (IAEA INDC(NDS)-0658 and 0650). For V the quadrupole moment is from Stone's later table (INDC(NDS)-0833).", "lab_check": "For transition-metal guests' own nuclei, the method missed its check against 28 measured couplings: HSE06's median error in a coupling's size was 39%, with 8 within 30%. DD-PBE0's was 39%, r²SCAN's 51% and PBEsol's 48%. Even the 16 d³ and d⁵ ions of V to Fe, which have little orbital moment, were all too small in size in HSE06, by 30 to 57%. The 5 d⁷ and d⁸ ions of Co, Ni and Cu, whose orbital term is left out, were all too large, by 15 to 216%. For nuclei other than transition-metal guests' own, the method passed its check against 73 measured couplings of 45 centres: HSE06's median error in a coupling's size was 7%, with 65 within 30%. DD-PBE0's was 7%, r²SCAN's 10% and PBEsol's 19%. HSE06's median error in 16 measured quadrupole couplings' sizes was 8%, and 58 of 71 centres had the point group of their source's model. Signs weren't checked, and many of the measured values were read from abstracts or from others' tables. Another 8 measured centres have no finished calculation.", "known_error": "In tests in HSE06 on a few centres, the largest coupling of the atom with the most spin changed by up to 7% in a cell twice as large (5 centres, in SiC, AlN, Si₃N₄ and HfO₂), by up to 3% with a higher cutoff and finer grids (9 centres), and by under 1% when relaxed further (10). In the first two of those tests, weaker couplings changed by up to 11% and 6%. All of those were at the Γ point. For five more centres in smaller cells of InGaZnO₄, In₂O₃ and ZnO, three of them at a mean-value point, the higher cutoff and finer grids changed none by over 4%. In narrower gaps the spin reaches further, and the errors are larger: for Se⁺ in Si, in PBEsol, 512 sites on a mesh changed the nearest Si's coupling by about 20%, and a weaker one by over a factor of two. Each PAW file was tested on a few small radicals or free ions, against all-electron X2C in PySCF in the same functional, with the coupling's operator by our own code. Each isotope below has VASP's error in a for the worst test with s-like spin, and for the worst with pure p or d spin, whose a comes from polarisation alone, where there was such a test. Those errors are percentages of the all-electron HSE06 value, and a positive one lies on the side away from zero. With p or d spin, much of r²SCAN's and PBEsol's difference from HSE06 in a is this error in the core's treatment, so b and the atoms' spins compare the functionals more fairly. The field gradients weren't tested in that way. Quadrupole couplings of B, Zn, Ga, Ge and In may be somewhat off. Searching 47 defects again, with three times the random moves, found a state that was over 0.1 eV lower at 5 of their 154 stable charges (3%), all in oxides.", "definitions": "Couplings are for H = S·A·I, with the state's whole spin S, and include the sign of the isotope's magnetic moment. The isotropic part a is the contact term. The axial part b is half of the dipolar principal value of largest size, so an axial tensor has a + 2b along its axis and a − b across it. At g = 2, 28.0 MHz splits a line by 1 mT. Vzz is the electric field gradient's principal value of largest size, and η is |Vxx − Vyy|/|Vzz|. In the methods other than HSE06, b and Vzz are from the principal values whose axes lie nearest to HSE06's. An atom's spin is the net spin, in electrons, of all the space that is nearer to it than to any other atom, so a vacancy's is shared among its neighbours. The parts by angular momentum are those within its PAW sphere, which misses much of a diffuse orbital and can take in some of a neighbour's. Places are in Å from the defect's middle. They and the axes are in the Cartesian frame of the primitive cell below. A small v is a vacancy.", "notes": ["Spin lies in the d shell of V. Except in high-spin d⁵ and octahedral d³, the missing orbital term can change its couplings by up to a factor of three, or even their sign."], "structure_in_HSE06": {"in_words": "One V lies on a 4-fold site of Si, with 4 Ge at 2.47 Å.", "atoms_as_element_x_y_z_spin": ["V 0.00 0.00 0.00 2.31", "Ge 1.44 1.42 -1.42 -0.05", "Ge -1.42 -1.43 -1.42 -0.05", "Ge -1.42 1.42 1.44 -0.05", "Ge 1.43 -1.43 1.43 -0.05"]}, "spin_on_all_atoms_by_element": {"HSE06": {"Ge": -0.24, "Si": -0.06, "V": 2.31}, "DD-PBE0": {"Ge": -0.13, "Si": -0.02, "V": 2.15}, "r²SCAN": {"Ge": -0.19, "Si": -0.01, "V": 2.19}, "PBEsol": {"Ge": -0.03, "Si": 0.02, "V": 2.02}, "PBEsol on the mesh": {"Ge": -0.07, "Si": 0.01, "V": 2.06}}, "isotopes": {"⁵¹V": {"I": "7/2", "γ/2π_MHz/T": 11.213, "Q_barn": -0.052, "natural_abundance_percent": 99.75, "tests_on_radicals": {"with pure d spin": {"all_electron_a_in_HSE06_MHz": -278, "VASP's_error_percent": {"HSE06": 1, "PBEsol": 5}}}}, "⁷³Ge": {"I": "9/2", "γ/2π_MHz/T": -1.49, "Q_barn": -0.19, "natural_abundance_percent": 7.73, "tests_on_radicals": {"with s-like spin": {"all_electron_a_in_HSE06_MHz": -209, "VASP's_error_percent": {"HSE06": 1, "r²SCAN": -2, "PBEsol": 1}}, "with pure p spin": {"all_electron_a_in_HSE06_MHz": -60.2, "VASP's_error_percent": {"HSE06": -3, "r²SCAN": -14, "PBEsol": 0}}, "VASP's_error_in_b_in_HSE06_percent": 1}}, "²⁹Si": {"I": "1/2", "γ/2π_MHz/T": -8.465, "natural_abundance_percent": 4.6832, "tests_on_radicals": {"with s-like spin": {"all_electron_a_in_HSE06_MHz": -416, "VASP's_error_percent": {"HSE06": 1, "r²SCAN": -5, "PBEsol": 2}}, "with pure p spin": {"all_electron_a_in_HSE06_MHz": -145, "VASP's_error_percent": {"HSE06": 3, "r²SCAN": -15, "PBEsol": 8}}, "VASP's_error_in_b_in_HSE06_percent": -1}}}, "about_the_shells": "No symmetry was imposed on the runs. The approximate point group has those of the crystal's operations that keep the nearby atoms within 0.07 Å (0.2 Å in a flexible network, if its bonds match), and the main spins and their couplings within 15%, in HSE06 or on a mesh if one was run. Spins and tensors are averaged over it, since the supercell and its k-point often have less symmetry than the defect. Where they split like nuclei by more than that, the group found is too low. A shell is the nuclei of one element that lie about as far from the defect's middle and whose principal values match within about 5% of the largest, by symmetry or by chance. Its values are their mean, and its place, neighbours and axis are those of one of them. Only the defect's own atoms, those with the most spin and the most strongly coupled are given, and none that lies nearly as close to the defect's image in the next cell. The values are for one frozen structure, whose spin can be gathered on fewer atoms than ESR finds. A real centre that hops or tunnels between like distortions shows their average, and one on another of the host's sites may differ.", "approximate_point_group": "Td", "shells": [{"nucleus": "⁵¹V", "count": 1, "role": "the defect's own and the one with the most spin in HSE06", "place_Å": "0.00 0.00 0.00", "neighbours": "4 Ge at 2.47 Å", "spin_on_each_atom": {"HSE06": 2.306, "DD-PBE0": 2.154, "r²SCAN": 2.195, "PBEsol": 2.016, "PBEsol on the mesh": 2.062}, "spin_in_its_sphere_in_HSE06": {"s": 0.025, "d": 2.089}, "isotropic_a_MHz": {"HSE06": -40.3, "DD-PBE0": -34.9, "PBEsol": -32.5, "PBEsol on the mesh": -33.7}, "core's_part_of_a_in_HSE06_MHz": -279, "axial_b_MHz": {"HSE06": 0.0, "DD-PBE0": 0.0, "r²SCAN": 0.0, "PBEsol": 0.0, "PBEsol on the mesh": 0.0}, "principal_values_in_HSE06_MHz": [-40.3, -40.3, -40.3], "quadrupole_coupling_eQVzz/h_MHz": {"HSE06": 0.0, "DD-PBE0": 0.0, "r²SCAN": 0.0, "PBEsol": 0.0, "PBEsol on the mesh": 0.0}}, {"nucleus": "⁷³Ge", "count": 4, "place_Å": "1.44 1.42 -1.42", "from_the_nearest_atom_with_the_most_spin_Å": 2.47, "neighbours": "3 Si at 2.38 to 2.39 Å and 1 V at 2.47 Å", "spin_on_each_atom": {"HSE06": -0.045, "DD-PBE0": -0.026, "r²SCAN": -0.037, "PBEsol": -0.013, "PBEsol on the mesh": -0.015}, "spin_in_its_sphere_in_HSE06": {"s": -0.014, "p": -0.04, "d": 0.008}, "isotropic_a_MHz": {"HSE06": 24.1, "DD-PBE0": 20.2, "r²SCAN": 21.2, "PBEsol": 18.7, "PBEsol on the mesh": 18.7}, "axial_b_MHz": {"HSE06": 1.3, "DD-PBE0": 1.1, "r²SCAN": 1.26, "PBEsol": 1.0, "PBEsol on the mesh": 1.01}, "principal_values_in_HSE06_MHz": [26.7, 22.8, 22.8], "axis_of_b_in_HSE06": "0.58 0.58 -0.58"}, {"nucleus": "²⁹Si", "count": 12, "place_Å": "2.80 0.01 -2.78", "from_the_nearest_atom_with_the_most_spin_Å": 3.94, "neighbours": "4 Ge at 2.39 to 2.41 Å", "spin_on_each_atom": {"HSE06": -0.001, "DD-PBE0": 0.002, "r²SCAN": 0.003, "PBEsol": 0.004, "PBEsol on the mesh": 0.003}, "spin_in_its_sphere_in_HSE06": {"s": 0.002, "p": 0.001, "d": -0.001}, "isotropic_a_MHz": {"HSE06": -7.52, "DD-PBE0": -11.5, "r²SCAN": -12.2, "PBEsol": -16.1, "PBEsol on the mesh": -13.2}, "axial_b_MHz": {"HSE06": -0.32, "DD-PBE0": -0.26, "r²SCAN": -0.33, "PBEsol": -0.2, "PBEsol on the mesh": -0.3}, "principal_values_in_HSE06_MHz": [-8.16, -7.22, -7.19], "axis_of_b_in_HSE06": "0.71 -0.01 -0.71"}, {"nucleus": "²⁹Si", "count": 12, "place_Å": "5.57 -5.57 0.01", "from_the_nearest_atom_with_the_most_spin_Å": 7.87, "neighbours": "4 Ge at 2.39 to 2.40 Å", "spin_on_each_atom": {"HSE06": -0.003, "DD-PBE0": -0.003, "r²SCAN": -0.003, "PBEsol": -0.002, "PBEsol on the mesh": -0.002}, "spin_in_its_sphere_in_HSE06": {"p": -0.001}, "isotropic_a_MHz": {"HSE06": 1.18, "DD-PBE0": 0.66, "r²SCAN": 0.98, "PBEsol": 0.09, "PBEsol on the mesh": 1.22}, "axial_b_MHz": {"HSE06": 0.18, "DD-PBE0": 0.17, "r²SCAN": 0.19, "PBEsol": 0.19, "PBEsol on the mesh": 0.13}, "principal_values_in_HSE06_MHz": [1.55, 1.0, 1.0], "axis_of_b_in_HSE06": "0.62 -0.62 -0.47"}, {"nucleus": "⁷³Ge", "count": 12, "place_Å": "-4.17 4.17 1.39", "from_the_nearest_atom_with_the_most_spin_Å": 6.06, "neighbours": "4 Si at 2.39 to 2.40 Å", "spin_on_each_atom": {"HSE06": -0.005, "DD-PBE0": -0.003, "r²SCAN": -0.004, "PBEsol": -0.002, "PBEsol on the mesh": -0.003}, "spin_in_its_sphere_in_HSE06": {"s": -0.001, "p": -0.002}, "isotropic_a_MHz": {"HSE06": 1.2, "DD-PBE0": 0.83, "r²SCAN": 1.05, "PBEsol": 0.72, "PBEsol on the mesh": 0.76}, "axial_b_MHz": {"HSE06": 0.13, "DD-PBE0": 0.1, "r²SCAN": 0.11, "PBEsol": 0.09, "PBEsol on the mesh": 0.08}, "principal_values_in_HSE06_MHz": [1.45, 1.08, 1.06], "axis_of_b_in_HSE06": "0.58 -0.58 -0.58"}], "agreement_between_methods": {"about": "Each is against HSE06. The overlap is 1 − Σ|s − s′|/Σ(|s| + |s′|) over all atoms, and is 1 where their spins are the same. The counts and the mean are over the shells above that have a principal value of 5 MHz or more in HSE06, and the mean is of the changes' sizes, in the principal value whose axis lies nearest to that of HSE06's largest.", "DD-PBE0": {"overlap_of_the_atoms'_spins": 0.94, "shells_with_the_same_sign_of_a": "3 of 3", "same_strongest_shell": true, "mean_change_in_the_largest_principal_value_percent": 26}, "r²SCAN": {"overlap_of_the_atoms'_spins": 0.95, "shells_with_the_same_sign_of_a": "2 of 3", "same_strongest_shell": true, "mean_change_in_the_largest_principal_value_percent": 93}, "PBEsol": {"overlap_of_the_atoms'_spins": 0.88, "shells_with_the_same_sign_of_a": "3 of 3", "same_strongest_shell": true, "mean_change_in_the_largest_principal_value_percent": 48}}, "host_crystal": {"space_group": "F-43m", "primitive_cell_Å": ["2.7734 -2.7734 0.0000", "-2.7734 0.0000 -2.7734", "2.7734 2.7734 0.0000"], "supercell_matrix": [[3, 6, 3], [3, 0, 3], [3, 0, -3]], "nearest_image_Å": 16.6}, "run_times": ["a rough start in PBEsol or PBEsol+U, an HSE06 relaxation, and the couplings in HSE06 and then in the three other methods, and in PBEsol on a mesh, in VASP (216 atoms): 7,868 s on 32 vCPUs (AMD EPYC)."]}